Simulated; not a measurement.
{"formula": "RbPdRhF6", "space_group": "Imma", "property": "altermagnetism and spin splitting", "method": {"name": "r²SCAN", "program": "dft", "known_error": "Its classing of a given order agreed with a second analysis for all 137 antiferromagnets in our tests, and r²SCAN overstated the largest splitting by 40% in the one metal that we set against photoemission (Yang et al., arXiv:2405.12575)."}, "notes": ["The remaining notes are on the crystal's structure and ground state.", "r²SCAN can choose the wrong magnetic order, or give one to a crystal that really has none."], "caution": "The crystal's structure or ground state is in some doubt; see the notes after the results.", "structure": {"cell": {"a": 7.474, "b": 7.463, "c": 10.558}, "sites": [["Rb", "4e", 0, 0.25, 0.6246], ["Pd", "4c", 0.25, 0.25, 0.25], ["Rh", "4a", 0, 0, 0], ["F", "4e", 0, 0.25, 0.3482], ["F", "4e", 0, 0.25, 0.9365], ["F", "16j", 0.193, 0.0257, 0.126]], "relaxed_in": "r²SCAN", "starting_structure": "a calculated one from the Alexandria database"}, "values": {"is_altermagnet": true, "largest_spin_moment_within_a_sphere_μB": 1.36, "wave_type": "d", "mean_splitting_in_the_top_1_eV_of_filled_states_eV": 0.029, "mean_splitting_in_the_bottom_1_eV_of_empty_states_eV": 0.043, "largest_splitting_in_those_filled_states_eV": 0.24, "is_clearly_below_other_sorts_of_order": true, "best_other_order_less_best_altermagnet_meV_per_magnetic_atom": 3.1}, "ground_state": {"method": "r²SCAN", "program": "dft", "energy_above_hull_meV_per_atom": 12, "magnetic_order": "antiferromagnetic"}, "notes_on_the_results": {"notes": ["In the calculated order, spins are opposed in all of the Pd–Pd pairs at 3.74 Å. The real crystal's pattern can be another.", "It is an altermagnet, of d-wave type. No translation or inversion takes one spin's atoms to the other's, but a twofold rotation does. So the two spins' bands are split, with a sign that changes across two surfaces through Γ. Of the orders that were searched, the best that isn't an altermagnet lies 3.1 meV per Pd higher. That compares the best order of each sort on the structure and k-points of the search's rougher runs, and so leaves out what each gains by relaxing. An order that alternates from cell to cell is no altermagnet. For each of the 4 distinct ways to double the cell, the one that is most like this order was also run, with no atom moved from this order's own relaxed structure. The lowest of those, which alternates across the (011) planes, lies 3.2 meV per Pd higher. The energy that is given for the best other order counts the lowest of the doubled cells too.", "The splittings leave out spin–orbit coupling, and are between each band and the same band of the other spin at its k-point. A mean splitting is over a mesh of 251 k-points that is skewed to keep off the planes where symmetry allows no splitting. The largest splitting found in the top 1 eV of the filled states is 0.24 eV, between −0.68 and −0.44 eV from the valence top, at the zone-boundary point k = (0.5, 0, 0.5). Bands are paired in order of energy, which understates a splitting where they cross. Here k is in the reciprocal axes of the conventional cell.", "The remaining notes are on the crystal's structure and ground state.", "Without a U, the gap in r²SCAN of a compound with moments on an open d shell can be several times too narrow."]}, "run_times": {"this_property": ["r²SCAN single point with band energies (18 atoms, 5×5×5 k-mesh, bands at 125 k-points, spin-polarised): 35 s on 16 vCPUs (Intel Xeon).", "r²SCAN single point, 5 runs (spin-polarised): from 15 s (18 atoms, 4×4×4 k-mesh) to 52 s (36 atoms, 32 k-points) on 16 vCPUs, summing to 2.5 min.", "Together these used 50 vCPU-minutes."]}}